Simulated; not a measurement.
{"formula": "Fe6RhPd", "space_group": "Cmmm", "property": "relaxed structure and formation energy", "method": {"name": "r²SCAN", "program": "dft", "known_error": "On magnetic metals in our tests, it missed measured formation enthalpies by 0.08 eV per atom and volumes by 2% on average. Its competing phases and elements may have used any of our builds. Put on one zero, their energies agreed within 0.13 meV per atom in nine of ten, but about one magnetic run in fifty ended in another state."}, "notes": ["A learned potential took the relaxation's first steps, and DFT finished it. No distortion of lower symmetry was looked for, except any that an order of spins or orbitals brings, so the crystal may be unstable against one.", "The hull is built from a list of measured and predicted phases of these elements, in the same method. Most of those were relaxed by a learned potential and then loosely by DFT, which in a few left the potential's cell as it was.", "In our tests the cohesive energies of 22 transition metals missed by 0.4 eV per atom on average, and a compound carries its elements' errors in proportion.", "The states at the Fermi level are averaged over about 0.1 eV.", "A label such as Fe1 counts that element's sites, in the structure's order.", "The formation energy is relative to ferromagnetic bcc Fe, fcc Rh and fcc Pd (ferromagnetic in r²SCAN, unlike the real metal; the moments lower that metal by about 10 meV per Pd atom).", "Our list of phases has no other structure of this formula, so none was compared.", "r²SCAN puts the magnetic metals Cr, Fe and Co too low in energy beside many of their compounds, so one that has been made can seem unstable, most of all where that element is among its competing phases. In our tests, the formation energies of CoSb, Co₂P, Zr₂Co, HfCo₂, FeGe, FeSi and Cr₃Si lay about 0.1 to 0.2 eV per atom above measured ones, but those of Pt's alloys with Cr or Fe (CrPt₃, FePt, FePt₃ and Fe₃Pt) lay about as far below.", "The calculation leaves out spin–orbit coupling, which is strong on Rh, and can change or remove the moments, and with them the order and any gap.", "r²SCAN can give a metal moments that are too large, or that the real one lacks, and can choose the wrong order."], "values": {"formation_energy_eV_per_atom": -0.071, "energy_above_hull_meV_per_atom": 47, "cohesive_energy_eV_per_atom": 4.76, "band_gap_eV": 0.0, "states_at_fermi_level_per_eV_per_atom": 0.61, "unenhanced_sommerfeld_coefficient_mJ_per_K2_per_mol_of_atoms": 1.44, "density_g_per_cm3": 8.86, "volume_Å3_per_atom": 12.76, "magnetic_order": "ferromagnetic", "kind_of_order_is_decided_in_this_method": true, "net_moment_μB_per_formula_unit": 18.92, "dimensions_of_bonding": 3, "is_polar": false, "nearest_neighbours_Å": {"Fe–Rh": 2.53, "Fe–Fe": 2.54, "Fe–Pd": 2.55}, "neighbours": {"Fe1": "10 Fe (4 at 2.55, 2 at 2.92 and 4 at 2.95 Å), 2 Rh at 2.55 Å and 2 Pd at 2.55 Å", "Fe2": "2 Rh at 2.53 Å, 10 Fe at 2.54 to 3.00 Å and 2 Pd at 2.57 Å", "Fe3": "10 Fe (8 at 2.54 to 2.56 and 2 at 2.92 Å), 2 Pd at 2.95 Å and 2 Rh at 2.96 Å", "Rh": "12 Fe (4 at 2.53, 4 at 2.55 and 4 at 2.96 Å) and 2 Pd at 2.92 Å", "Pd": "12 Fe (4 at 2.55, 4 at 2.57 and 4 at 2.95 Å) and 2 Rh at 2.92 Å"}, "lowest_mixture_of_other_formulas": [{"formula": "Fe3Pd", "space_group": "P4/nmm", "share_of_atoms": 0.5, "formation_energy_eV_per_atom": -0.07, "structure_is_from": "our own calculations"}, {"formula": "Fe3Rh", "space_group": "P4/mmm", "share_of_atoms": 0.5, "formation_energy_eV_per_atom": -0.165, "structure_is_from": "Alexandria"}], "energy_above_that_mixture_meV_per_atom": 47}, "structure": {"cell": {"a": 5.849, "b": 8.357, "c": 4.177}, "sites": [["Fe", "4e", 0.25, 0.25, 0], ["Fe", "4h", 0.2436, 0, 0.5], ["Fe", "4j", 0, 0.2515, 0.5], ["Rh", "2a", 0, 0, 0], ["Pd", "2b", 0.5, 0, 0]], "relaxed_in": "r²SCAN", "before_relaxation": {"source": "a calculated one from the Alexandria database", "space_group": "Cmmm", "cell": {"a": 5.9, "b": 8.393, "c": 4.177}, "sites": [["Fe", "4e", 0.25, 0.25, 0], ["Fe", "4h", 0.2438, 0, 0.5], ["Fe", "4j", 0, 0.2514, 0.5], ["Rh", "2a", 0, 0, 0], ["Pd", "2b", 0.5, 0, 0]]}}, "run_times": {"relaxation_and_ground_state": ["The learned potential PET-OMat, first guess at the structure, which DFT may not use (8 atoms): 7 s on 4 vCPUs (Intel Xeon).", "r²SCAN single point, 9 runs (8 atoms): from 10 s (90 k-points, spin-polarised) to 26 s (480 k-points, spin-polarised, light settings) on 4 vCPUs, summing to 2.6 min.", "r²SCAN single point, 17 runs (spin-polarised): from 8 s to 91 s (both of those: 16 atoms, 240 k-points, light settings) on 16 vCPUs, summing to 7.2 min.", "r²SCAN relaxation, 7 runs (spin-polarised): from 15 s (8 atoms, 420 k-points, 5 steps) to 73 s (16 atoms, 500 k-points, 8 steps) on 16 vCPUs, summing to 3.5 min.", "r²SCAN single point with band energies (8 atoms, 864 k-points, bands at 346 k-points, spin-polarised): 30 s on 16 vCPUs (Intel Xeon).", "Together these used 3.2 vCPU-hours."]}}